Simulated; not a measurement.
{"formula": "SmFeO3", "space_group": "Pnma", "property": "relaxed structure and ground state", "method": {"name": "BEEF-vdW", "program": "VASP 6.6.1", "in_general": "The crystal is relaxed with density functional theory in VASP, a plane-wave PAW code, using BEEF-vdW, a nonlocal van der Waals functional that was trained on molecules, solids and surfaces, with spin. DFT starts from a learned potential's guess (PET-MAD or PET-OMat) where that lies near the starting structure, and from the starting structure too where the guess goes far. A few collinear magnetic orders are tried wherever a moment survives, and the relaxation keeps the starting symmetry unless such an order lowers it. All this is at 0 K, for perfectly ordered crystals, without zero-point energy, spin–orbit coupling or a Hubbard U. VASP gives the energies, forces and stresses, and our own optimiser moves the atoms and the cell, with the stress corrected for the finite cutoff.", "caveats": ["Sm's empty 4f level may really lie below the conduction band, and narrow the gap.", "Holding 4f in the core can leave false steps in formation energy against La and Lu, which keep it in the valence. We haven't measured them in BEEF-vdW. A frozen 4f shell overstates the lanthanides' contraction. In our r²SCAN tests against measured cells, insulators' volumes were typically 2% too large with Pr or Nd and 1 to 2% too small with Dy to Tm, against 0.5% too large with Y, La or Lu.", "Our PAW files hold the 4f electrons of Sm in the core, as those of a trivalent ion, so its 4f moments and levels are left out unless a method treats that shell by name."]}, "notes": ["Sm is calculated as trivalent, with its 4f electrons held in the core, so their moment and levels are left out."], "values": {"volume_Å3_per_atom": 12.04, "density_g_per_cm3": 7.01, "formation_energy_eV_per_atom": -2.438, "band_gap_eV": 0.84, "least_direct_gap_eV": 0.84, "magnetic_order_without_4f_moments": "antiferromagnetic", "net_spin_moment_without_4f_moments_μB_per_formula_unit": 0.0, "largest_atomic_spin_moment_without_4f_moments_μB": 3.64}, "structure": {"cell": {"a": 5.717, "b": 7.768, "c": 5.423}, "sites": [["Sm", "4c", 0.0652, 0.25, 0.5162], ["Fe", "4a", 0, 0, 0], ["O", "4c", 0.4682, 0.25, 0.3998], ["O", "8d", 0.1981, 0.552, 0.3014]], "relaxed_in": "BEEF-vdW", "starting_structure": "a measured one from the Crystallography Open Database", "before_relaxation": {"space_group": "Pnma", "cell": {"a": 5.592, "b": 7.706, "c": 5.398}, "sites": [["Sm", "4c", 0.0555, 0.25, 0.5147], ["Fe", "4a", 0, 0, 0], ["O", "4c", 0.474, 0.25, 0.408], ["O", "8d", 0.199, 0.545, 0.303]]}}, "measured": ["Measured at an unlisted temperature: a = 5.592 Å, b = 7.706 Å and c = 5.398 Å (Sangaletti et al., Journal of the European Ceramic Society 21, 719, 2001; COD 1526441). The relaxed volume is 3.5% larger. In the measured cell, the relaxed fractional coordinates put every atom within 0.06 Å of its measured place."], "notes_on_the_results": {"notes": ["Relaxed SmFeO₃: space group Pnma, 20 atoms in the primitive cell, 12.04 Å³ per atom, 7.01 g/cm³", "Neighbours: Sm has 8 O at 2.32 to 2.73 Å [1 more O at 3.21 Å]. Fe has 6 O (2 at 2.02, 2 at 2.03 and 2 at 2.07 Å) [FeO₆ octahedron]. O1 has 2 Fe at 2.02 Å (147° apart) and 2 Sm at 2.32 and 2.39 Å. O2 has 2 Fe at 2.03 and 2.07 Å (148° apart) and 3 Sm (1 at 2.37, 1 at 2.57 and 1 at 2.73 Å). The shortest Sm–Fe distance is 3.16 Å, Sm–Sm 3.82 Å and Fe–Fe 3.88 Å.", "Formation energy: −2.438 eV per atom, from rhombohedral Sm (space group R-3m), ferromagnetic bcc Fe (space group Im-3m) and O₂ molecules.", "Holding 4f in the core can leave false steps in formation energy against La and Lu, which keep it in the valence. We haven't measured them in BEEF-vdW. A frozen 4f shell overstates the lanthanides' contraction. In our r²SCAN tests against measured cells, insulators' volumes were typically 2% too large with Pr or Nd and 1 to 2% too small with Dy to Tm, against 0.5% too large with Y, La or Lu. Sm's empty 4f level may really lie below the conduction band, and narrow the gap.", "Magnetism: antiferromagnetic, with no net moment. Spins are opposed in all of the Fe–Fe pairs at 3.88 Å and in all at 3.94 Å. The spins form alternating (110) layers, 2.3 Å apart. The pairs that O bridges at over 140° are Fe–O–Fe at 3.88 Å (147°) and 3.94 Å (148°), all opposed. The moments within atomic spheres, whose radii are about 0.4 of each atom's shortest bond and so grow with it, are Fe ±3.64 μB. Sm's 4f moment is left out, since its 4f electrons are held in the core.", "This is the lowest state found from 19 collinear starts. On the structure relaxed from parallel spins, rougher runs with fewer k-points give the states these energies in meV per Fe, by the share of Fe–Fe pairs that are opposed: this order (all at 3.83 Å, all at 3.96 Å and none at 5.37 Å), −180; half at 3.83 Å, all at 3.96 Å and none at 5.37 Å, −129; none at 3.83 Å, all at 3.96 Å and none at 5.37 Å, −103; all at 3.83 Å, half at 3.96 Å and none at 5.37 Å, −94; parallel, 0. With each relaxed and with the full k-points, this state lies 255 meV per Fe below parallel spins. The list leaves out further states, from −91 up. In the list, the states at −103 and 0 are metals.", "Band gap (BEEF-vdW): 0.84 eV, direct, at the zone-boundary point k = (0, 0.5, 0.5). Here k is in the reciprocal axes of the conventional cell."]}, "run_times": {"this_calculation": ["VASP, BEEF-vdW single point, 25 runs: from 99 s (20 atoms, 24 k-points, spin-polarised, light settings) to 15 min (40 atoms, 36 k-points, spin-polarised, light settings) on 32 vCPUs, summing to 3.4 h.", "The learned potential PET-OMat, finite-difference Hessian to precondition DFT's relaxation, 4 runs (20 atoms): 8 to 12 s each on 4 vCPUs, summing to 40 s.", "VASP, BEEF-vdW relaxation, 4 runs (20 atoms, spin-polarised): from 12 min (54 k-points, 5 steps) to 37 min (90 k-points, 11 steps) on 32 vCPUs (AMD EPYC), summing to 96 min.", "VASP, BEEF-vdW single point with band energies (20 atoms, 90 k-points, bands at 198 k-points, spin-polarised): 31 min on 32 vCPUs (AMD EPYC).", "Together these used 176 vCPU-hours."]}}